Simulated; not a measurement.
{"formula": "ScWN3", "space_group": "R3c", "property": "piezoelectric response", "method": {"name": "r²SCAN, from the Berry phases and stresses of strained cells, the Born charges and the vibrations at Γ, at 0 K", "program": "dft", "known_error": "In our tests of r²SCAN on three crystals like wurtzite, d₃₃ was 2 to 20% from the measured one, and a soft crystal's coefficients, or those whose electrons' and atoms' parts largely cancel, can be much further off."}, "notes": ["The coefficients are the independent ones of one domain, in Voigt's notation, with x along a and y in the plane of a and b. e is for a held strain, and d for a free crystal. Both change sign in the inverted crystal.", "The values leave out spin–orbit coupling.", "The remaining notes are on the crystal's structure and ground state.", "The gap in r²SCAN is typically 20 to 30% too narrow, by our tests.", "With spin–orbit coupling a gap in r²SCAN is usually too narrow, so it needn't be nearer the real one than the gap without."], "structure": {"cell": {"a": 5.318, "c": 14.16}, "sites": [["Sc", "6a", 0, 0, 0], ["W", "6a", 0, 0, 0.2207], ["N", "18b", 0.0545, 0.3402, 0.2782]], "relaxed_in": "r²SCAN", "starting_structure": "a calculated one from the Alexandria database"}, "values": {"largest_longitudinal_e_C_per_m2": null, "largest_longitudinal_d_pC_per_N": null, "largest_shear_d_pC_per_N": null, "size_of_hydrostatic_d_pC_per_N": null, "largest_longitudinal_g_mV_m_per_N": null, "largest_thickness_coupling_k2_percent": null, "largest_shear_thickness_coupling_k2_percent": null, "largest_clamped_film_e31f_C_per_m2": null, "largest_harvesting_figure_GPa": null, "e_C_per_m2": null, "d_pC_per_N": null}, "ground_state": {"method": "r²SCAN", "program": "dft", "energy_above_hull_meV_per_atom": 49, "magnetic_order": "none"}, "notes_on_the_results": {"notes": ["No reliable coefficients were found. With the atoms free, the lowest eigenvalue of the elastic constants, which counts a shear's constant twice, is −30.2 GPa, and still −21.8 GPa with the vibrations and strains stiffened by their likely error, so in this method the structure is mechanically unstable. The lowest eigenvalue belongs to a strain in the proportions ε₁ = −0.2, ε₂ = 0.2, ε₄ = 1, with x along a and y in the plane of a and b. What the strained cells gave in r²SCAN follows. Those numbers are for a cell that is held in this shape, and don't count as results. Elastic constants, with the atoms free and no field: C₁₁ = 394, C₁₂ = 186, C₁₃ = 114, C₃₃ = 262, C₄₄ = 7.3 and C₁₄ = 51.6 GPa. Piezoelectric stress coefficients, with x along a and y in the plane of a and b: e₁₅ = 8.85, e₂₂ = 2.31, e₃₁ = 1.35 and e₃₃ = 3.84 C/m²."]}, "run_times": {"this_property": ["r²SCAN DFPT Γ-point phonons, permittivity and Born charges with their ground state (10 atoms, 5×5×5 k-mesh, further k-points of its own for the field's response): 23 s on 16 vCPUs (AMD EPYC).", "r²SCAN single point with Berry-phase polarisation, 5 runs (10 atoms, 7×7×7 k-mesh): 28 to 51 s each on 4 vCPUs (AMD EPYC), summing to 3.6 min.", "Together these used 21 vCPU-minutes."]}}